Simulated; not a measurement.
{"step": "CH3O* → CH3* + O*", "face": "CoSi₂(111)", "about": "Part of a network of reactions for the thermal atomic layer deposition of CoSi2 on itself. The slab was cut from the crystal at rev-vdW-DF2's lattice (a = 5.349 Å), and is 10.7 Å thick, with its lowest 50% of atoms held and Si outermost. In rev-vdW-DF2 it had the lowest surface energy of 18 endings of 9 low-index faces that aren't polar, each in its smallest cell, at chemical potentials midway between those of the film's equilibria with its two neighbouring solids. In rev-vdW-DF2's tests of this slab with Cl, CO and an adatom, a finer k-mesh than the energies' moved an energy of adsorption by up to 0.02 eV (1.6%), a wider cell (where the site was the same) by 0.01 eV (1.2%), and more held layers by 0.09 eV (7.5%), where the percentages are of those energies' mean size.", "method": "Plane-wave PAW DFT in our DFT code. rev-vdW-DF2 made the structures and vibrations, from starts that learned potentials proposed, and r²SCAN+rVV10, optB88-vdW and RPBE are single points on those structures. optB88-vdW is close kin to rev-vdW-DF2, so their agreement shows little, and RPBE has no dispersion, so it binds large fragments too weakly. A star marks what is adsorbed. Each fragment is alone in its cell on a clean face, where a film that grows is crowded and rough. Energies are electronic, with no zero-point energy unless they say so. The slab is Co36Si72, with its lowest 54 atoms held, in a cell of 1.12 nm² by 27.5 Å, with a dipole correction. Its k-mesh is 2×2 shifted for structures and 3×3 shifted for energies, which are extrapolated from a Gaussian smearing of 0.2 eV. Each energy had a search for lower electronic states. rev-vdW-DF2's also tested for a magnet, and the other methods have spin only where it found one. Wavenumbers are with the slab held still, so by the reduced mass the stretch of a bond to one of its atoms is too low, by up to about half where that atom is much the lighter. Reactants and products are each at their lowest found, and apart, from runs that aren't among those timed here. Atoms count as bonded within 1.22 times the sum of their covalent radii plus 0.1 Å, and hollows of different stacking aren't told apart.", "search": "The learned potential PET-MAD began 18 scans and 40 guesses with the bonds half made, and refined the lowest, which it also tried at 24 other places. Another learned potential climbed from 32 copies of the lowest tops. DFT tried 2 of the lowest paths, and a lower one may exist. Moves between sites and conformers are taken to be faster than the step. One calculator jumped between all these structures, which is the likely cause of any warning on its trajectory's energy.", "known_errors": ["Against 15 barriers of small molecules on Ru, Rh, Ir and NiAl, derived from measurements (three are those of functionals that match molecular beams, one of them RPBE), the mean absolute error was 0.41 eV (46% of the mean size) in rev-vdW-DF2, 0.50 (55%) in r²SCAN+rVV10, 0.35 (39%) in optB88-vdW and 0.16 (18%) in RPBE. On average rev-vdW-DF2 put the 7 from the gas 0.56 eV (77%) too low, the 5 splittings on the surface 0.29 eV (31%) too low and the 3 recombinations 0.28 eV (22%) too high. In rev-vdW-DF2, 29 differences between them of over 0.2 eV (0.87 on average) were 58% off, and 86% had the right sign. So rev-vdW-DF2 missed our pass mark (0.2 eV and 25%, with differences under 50% off and 85% right in sign). RPBE met it. Trends between faces are barely tested. No measured case had a halogen, a precursor or a large ligand, or was on Mo or a silicide.", "A random 162 steps were searched again on PET-MAD alone, about three times as hard and from another seed. In rev-vdW-DF2 its top was over 0.1 eV lower (about 14% of a typical barrier) in 24, and that much higher in 11. Only 10 of the lower ones were converged saddles that lead to the products, and those were at most 0.5 eV lower.", "As a test of the program alone, VASP made r²SCAN+rVV10 single points on the same structures for 1099 steps of smaller fragments without spin. Its barriers differed from our DFT code's by a mean 0.004 eV (0.6% of their mean size), and by at most 0.03."], "outcome": "The top is a saddle that was converged on DFT's forces, with a negative curvature along its mode. DFT relaxations from its two sides gave the structures before and after it. Those could stop at 0.05 eV/Å, so either may be a shelf and no true minimum.", "top_above_the_reactants_eV": {"rev-vdW-DF2": 1.84, "r²SCAN+rVV10": 1.97, "optB88-vdW": 1.84, "RPBE": 1.89, "range": "0.13 eV, 7% of their mean size (0.13 eV without RPBE)"}, "reaction_energy_eV": {"rev-vdW-DF2": -0.32, "r²SCAN+rVV10": -0.44, "optB88-vdW": -0.34, "RPBE": -0.26, "range": "0.18 eV, 53% of their mean size (0.12 eV without RPBE)", "signs": "agree"}, "rates": {"about": "By transition-state theory, at kT/h over the highest in free energy of the top and the two sides, with no tunnelling, diffusion or count of equivalent paths. Where two fragments meet, a constant is per site, and is to be multiplied by both coverages. The adsorbate's atoms vibrate harmonically on a rigid slab, with imaginary modes and those under 50 cm⁻¹ raised to that, which understates the entropy of what is loosely bound.", "°C": [200, 300, 400], "forward": {"rev-vdW-DF2_zero_point_change_to_the_top_eV": -0.1, "rev-vdW-DF2_prefactor_over_the_top_at_300_°C_per_s": "2.3e+12", "log10_rate_constant_per_s": {"rev-vdW-DF2": [-6.3, -3.0, -0.6], "r²SCAN+rVV10": [-7.6, -4.1, -1.6], "optB88-vdW": [-6.2, -2.9, -0.6], "RPBE": [-6.8, -3.4, -1.0], "range": [1.4, 1.2, 1.0], "range_without_RPBE": [1.4, 1.2, 1.0]}}, "backward": {"rev-vdW-DF2_zero_point_change_to_the_top_eV": -0.04, "rev-vdW-DF2_prefactor_over_the_top_at_300_°C_per_s": "1.3e+13", "log10_rate_constant_per_s": {"rev-vdW-DF2": [-9.6, -5.6, -2.8], "r²SCAN+rVV10": [-12.2, -7.7, -4.6], "optB88-vdW": [-9.7, -5.7, -2.8], "RPBE": [-9.5, -5.5, -2.7], "range": [2.7, 2.2, 1.9], "range_without_RPBE": [2.6, 2.1, 1.8]}}}, "in_rev-vdW-DF2": {"apart": {"CH3O*": "O to 1 Si", "CH3*": "C to 1 Si", "O*": "O to 1 Co and 1 Si"}, "along_the_path": {"before": {"eV_against_the_top_on_the_structures_mesh": -1.82, "parting_C1–O5_Å": 1.44, "bonded": "O to 1 Co and 1 Si"}, "top": {"eV_against_the_top_on_the_structures_mesh": 0.0, "parting_C1–O5_Å": 2.09, "bonded": "O to 1 Co and 1 Si"}, "after": {"eV_against_the_top_on_the_structures_mesh": -1.87, "parting_C1–O5_Å": 2.83, "bonded": "C to 1 Si; O to 1 Co and 1 Si"}}, "at_the_top": {"bonds_to_the_slab_Å": {"O5–Si(s)": [1.67], "O5–Co(s)": [1.96]}, "own_bonds_Å": {"C1–H2": 1.09, "C1–H3": 1.09, "C1–H4": 1.09}, "bader_charge_e": -1.07, "bader_charges_e": {"C1": -0.06, "H2": 0.06, "H3": 0.07, "H4": 0.08, "O5": -1.21}, "work_function_eV": {"clean": 5.15, "with_it": 4.78}, "d_band_centre_of_the_bonded_atoms_when_clean_eV": -1.26, "largest_move_of_a_slab_atom_Å": 0.25, "wavenumbers_cm-1": "464i 76 138 162 231 297 610 661 721 1032 1353 1380 2992 3135 3175", "structure_Å": "C1 0.00 0.00 2.43; H2 0.95 -0.54 2.41; H3 -0.89 -0.61 2.30; H4 -0.06 0.80 3.17; O5 -0.47 1.58 1.15; Co(s) -1.47 1.83 -0.52; Si(s) 0.60 0.74 0.20"}}, "run_times": ["a search for a fragment's poses with the learned potential PET-MAD (113 atoms): 335 s on 16 vCPUs (AMD EPYC).", "a search for a step's saddles with the learned potential PET-MAD (113 atoms): 1,986 s on 16 vCPUs (AMD EPYC).", "rev-vdW-DF2 search for a saddle and its ends in our DFT code, with the learned potential PET-MAD choosing the steps (113 atoms): 827 s on 16 vCPUs (AMD EPYC).", "rev-vdW-DF2 relaxation of a slab in our DFT code (108 atoms): 32 s on 16 vCPUs (AMD EPYC).", "rev-vdW-DF2 single point on a slab in our DFT code, with a search for lower electronic states, 3 runs (108 to 113 atoms): 19 to 469 s each on 16 vCPUs (AMD EPYC).", "r²SCAN+rVV10 single point on a slab in our DFT code, with a search for lower electronic states, 2 runs (108 to 113 atoms): 115 to 265 s each on 16 vCPUs (AMD EPYC).", "optB88-vdW single point on a slab in our DFT code, with a search for lower electronic states, 2 runs (108 to 113 atoms): 45 to 87 s each on 16 vCPUs (AMD EPYC).", "RPBE single point on a slab in our DFT code, with a search for lower electronic states, 2 runs (108 to 113 atoms): 34 to 56 s each on 16 vCPUs (AMD EPYC).", "searches for saddles and their ends with a learned potential, and not DFT (113 atoms): 26 s on one shared H100.", "rev-vdW-DF2 force constants of an adsorbate by finite differences in our DFT code (113 atoms): 632 s on 16 vCPUs (AMD EPYC)."]}